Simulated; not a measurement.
{"formula": "KRhZnH6", "space_group": "P312", "property": "refractive index and optical absorption", "method": {"name": "r²SCAN by independent particles, moved to HSE06's gap, without excitons, local fields, phonons or spin–orbit coupling", "program": "dft", "known_error": "In our tests on 54 crystals with direct gaps over 1.2 eV, it missed the refractive index measured below the gap by 3% on average, while Abbe numbers were about a quarter too high, and absorption near the edge was often only half the measured."}, "notes": ["If this gap lies between the filled and the empty d levels of Rh, excitations within that shell can absorb light far below it.", "The onsets share the error of HSE06's gap. In our tests on 13 compounds of Ru, Rh or Os without moments, to which it gave under 2.3 eV, HSE06's gap was always wider than the measured one, by 0.35 eV on average.", "Coordinates of k are in the reciprocal axes of the conventional cell.", "The remaining notes are on the crystal's structure and ground state.", "The gap in r²SCAN is typically 20 to 30% too narrow, by our tests."], "structure": {"cell": {"a": 4.61, "c": 5.749}, "sites": [["K", "1a", 0, 0, 0], ["Rh", "1d", "1/3", "2/3", 0.5], ["Zn", "1f", "2/3", "1/3", 0.5], ["H", "6l", 0.0397, 0.3839, 0.3293]], "relaxed_in": "r²SCAN", "starting_structure": "a calculated one from the Alexandria database"}, "values": {"refractive_index_at_long_wavelengths": 1.95, "electronic_permittivity": 3.81, "refractive_index_at_589_nm": 2.01, "refractive_index_at_589_nm_by_polarisation": {"across c": 2.09, "along c": 1.84}, "birefringence_at_long_wavelengths": 0.209, "birefringence_at_589_nm": 0.247, "abbe_number": 21, "onset_of_direct_absorption_at_1_per_μm_eV": 4.26, "onset_above_band_gap_eV": 1.22, "onset_of_direct_absorption_at_10_per_μm_eV": 4.53, "direct_absorption_at_589_nm_per_μm": 0, "efficiency_of_an_ideal_solar_cell_0.5_μm_thick_by_direct_absorption_percent": 0.0}, "ground_state": {"method": "r²SCAN", "program": "dft", "energy_above_hull_meV_per_atom": 12, "magnetic_order": "none"}, "notes_on_the_results": {"notes": ["Every transition is moved up by 1.10 eV, which makes the least direct gap 4.14 eV, as in HSE06. The band gap in HSE06 is 3.04 eV, and without phonons nothing is absorbed between the two.", "The transition across r²SCAN's least direct gap, at a point near k = (0.33, 0.33, 0.42), is weak: its Kane energy 2|p|²/m is 0.02 eV, as a mean over polarisations (0.00 across c and 0.05 along c). The first transition at that point whose mean Kane energy is 1 eV or more lies 0.14 eV higher.", "Some polarisation reaches 1 per μm at 4.25 eV, and at 4.44 eV all of them do, a spread of 0.19 eV. By axis, it is first reached at 4.25 eV across c and 4.44 eV along c.", "Up to 11 eV, the mean ε₂, smoothed by 0.1 eV, has peaks of 5.4 at 6.2 eV, 5.9 at 7.1 eV, 4.3 at 8.2 eV and 3.9 at 10.3 eV.", "Sunlight (AM1.5G) offers 1.6 mA/cm² above the band gap of 3.04 eV, of which a film 500 nm thick on a mirror, with no reflection at its front, absorbs 0.0 by direct transitions. With only the radiative loss of a perfect absorber with that gap, a film's efficiency would be 0.0%. With so indirect a gap a real film also absorbs with a phonon's help, as silicon does, and could be far more efficient."]}, "run_times": {"this_property": ["HSE06 single point with band energies (9 atoms, 81 k-points, bands at 3 k-points): 13 s on 16 vCPUs (Intel Xeon).", "r²SCAN single point with independent-particle optics (9 atoms, 180 k-points, 52 bands, k·p interpolation between the k-points): 46 s on 4 vCPUs (Intel Xeon).", "r²SCAN single point with independent-particle optics (9 atoms, 180 k-points, 1 k-point for the optics, 20 empty bands): 17 s on 4 vCPUs (Intel Xeon).", "Together these used 7.7 vCPU-minutes."]}}